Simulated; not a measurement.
{"step": "Rh(C2H4)2(acac)* + H* → Rh(C2H4)2* + Hacac*", "abbreviations": {"Hacac": "acetylacetone (enol), C5H8O2", "acac": "acetylacetonate, C5H7O2"}, "face": "Rh(211)", "about": "Part of a network of reactions for the thermal atomic layer deposition of Rh on itself. The slab was cut from the crystal at rev-vdW-DF2's lattice (a = 3.811 Å), and is 8.4 Å thick, with its lowest 50% of atoms held. It has (111) terraces three atoms wide, between (100) steps. In rev-vdW-DF2's tests of this slab with Cl, CO and an adatom, a finer k-mesh than the energies' moved an energy of adsorption by up to 0.02 eV (1.3%), a wider cell (where the site was the same) by 0.006 eV (0.4%), and more held layers by 0.03 eV (1.7%), where the percentages are of those energies' mean size. The clean slab has no moment in rev-vdW-DF2, but r²SCAN+rVV10 has a magnetic state that is 2 meV an atom lower, which isn't used.", "method": "Plane-wave PAW DFT in our DFT code. rev-vdW-DF2 made the structures and vibrations, from starts that learned potentials proposed, and r²SCAN+rVV10, optB88-vdW and RPBE are single points on those structures. optB88-vdW is close kin to rev-vdW-DF2, so their agreement shows little, and RPBE has no dispersion, so it binds large fragments too weakly. A star marks what is adsorbed. Each fragment is alone in its cell on a clean face, where a film that grows is crowded and rough. Energies are electronic, with no zero-point energy unless they say so. The slab is Rh120, with its lowest 60 atoms held, in a cell of 1.78 nm² by 25 Å, with a dipole correction. Its k-mesh is 2×2 shifted for structures and 2×2 shifted for energies, which are extrapolated from a Gaussian smearing of 0.2 eV. Each energy had a search for lower electronic states. rev-vdW-DF2's also tested for a magnet, and the other methods have spin only where it found one. Wavenumbers are with the slab held still, so by the reduced mass the stretch of a bond to one of its atoms is too low, by up to about half where that atom is much the lighter. Reactants and products are each at their lowest found, and apart, from runs that aren't among those timed here. For a metal complex that any cycle doses, a whole silane, H2, O2, O3 and N2O, that is only among the forms in which it lands from the gas. Atoms count as bonded within 1.22 times the sum of their covalent radii plus 0.1 Å, and hollows of different stacking aren't told apart.", "search": "The learned potential PET-MAD began 64 scans, and refined the lowest. Another learned potential climbed from 32 copies of the lowest tops. DFT tried 2 of the lowest paths, and a lower one may exist. Moves between sites and conformers are taken to be faster than the step. One calculator jumped between all these structures, which is the likely cause of any warning on its trajectory's energy.", "known_errors": ["Against 15 barriers of small molecules on Ru, Rh, Ir and NiAl, derived from measurements (three are those of functionals that match molecular beams, one of them RPBE), the mean absolute error was 0.41 eV (46% of the mean size) in rev-vdW-DF2, 0.50 (55%) in r²SCAN+rVV10, 0.35 (39%) in optB88-vdW and 0.16 (18%) in RPBE. On average rev-vdW-DF2 put the 7 from the gas 0.56 eV (77%) too low, the 5 splittings on the surface 0.29 eV (31%) too low and the 3 recombinations 0.28 eV (22%) too high. In rev-vdW-DF2, 29 differences between them of over 0.2 eV (0.87 on average) were 58% off, and 86% had the right sign. So rev-vdW-DF2 missed our pass mark (0.2 eV and 25%, with differences under 50% off and 85% right in sign). RPBE met it. Trends between faces are barely tested. No measured case had a halogen, a precursor or a large ligand, or was on Mo or a silicide.", "In all 26 whole reactions that were checked against tabulated enthalpies (of metal halides, carbonyls and RuO₄), all four methods put the way from the gaseous precursor to the film too far uphill, by a mean 1.6 to 1.9 eV a molecule (47% to 57% of the mean size). Their spread doesn't show this error, and how it's shared among the steps is unknown.", "A random 162 steps were searched again on PET-MAD alone, about three times as hard and from another seed. In rev-vdW-DF2 its top was over 0.1 eV lower (about 14% of a typical barrier) in 24, and that much higher in 11. Only 10 of the lower ones were converged saddles that lead to the products, and those were at most 0.5 eV lower.", "As a test of the program alone, VASP made r²SCAN+rVV10 single points on the same structures for 1099 steps of smaller fragments without spin. Its barriers differed from our DFT code's by a mean 0.004 eV (0.6% of their mean size), and by at most 0.03."], "outcome": "On the lowest proposed path DFT couldn't converge this step's saddle, so the barrier is only an estimate, which may be too high or too low. The top is no stationary point: DFT relaxed it with its reacting coordinates held where PET-MAD's path was highest, and with springs on any other bond within the adsorbate that was about to part. ", "reaction_energy_eV": {"rev-vdW-DF2": -1.16, "r²SCAN+rVV10": -1.12, "optB88-vdW": -1.06, "RPBE": -1.35, "range": "0.29 eV, 25% of their mean size (0.10 eV without RPBE)", "signs": "agree"}, "in_rev-vdW-DF2": {"apart": {"Rh(C2H4)2(acac)*": "Rh to 2 Rh; C to 1 Rh (×3); H to 1 Rh; O to 1 Rh (×2)", "H*": "H to 2 Rh", "Rh(C2H4)2*": "Rh to 5 Rh; C to 2 Rh; H to 1 Rh", "Hacac*": "C to 1 Rh (×3); O to 1 Rh"}, "at_the_top": {"bonds_to_the_slab_Å": {"Rh1–Rh(s)": [2.55, 2.58, 2.91], "C2–Rh(s)": [2.34], "C18–Rh(s)": [2.15], "O19–Rh(s)": [2.23], "C20–Rh(s)": [2.17], "C22–Rh(s)": [2.31], "O27–Rh(s)": [2.08], "H28–Rh(s)": [1.91, 1.98]}, "own_bonds_Å": {"Rh1–C2": 2.23, "Rh1–C5": 2.07, "C2–C5": 1.44, "Rh1–C8": 2.21, "Rh1–C11": 2.17, "C8–C11": 1.4, "C14–C18": 1.5, "C18–O19": 1.36, "C18–C20": 1.46, "C20–C22": 1.45, "C22–C23": 1.51}, "bader_charge_e": -0.35, "bader_charges_e": {"Rh1": 0.29, "C2": -0.2, "C5": -0.09, "C8": -0.08, "C11": -0.11, "C14": 0.02, "C18": 0.5, "O19": -0.96, "C20": -0.1, "C22": 0.64, "C23": 0.02, "O27": -1.03}, "work_function_eV": {"clean": 5.14, "with_it": 4.44}, "d_band_centre_of_the_bonded_atoms_when_clean_eV": -1.74, "largest_move_of_a_slab_atom_Å": 0.14, "wavenumbers_cm-1": "1194i 37 60 69 77 85 108 119 129 131 134 151 180 186 193 202 211 213 269 284 306 322 339 347 394 405 446 455 478 553 565 595 613 761 770 773 813 841 857 858 871 902 926 931 949 977 981 991 998 1115 1119 1138 1152 1173 1204 1215 1259 1283 1320 1341 1347 1382 1393 1403 1413 1415 1420 1421 1473 2609 2835 2882 2912 2913 2967 2985 2989 2991 3013 3018 3027 3061 3082 3104"}}, "notes": ["Whatever has over nine atoms other than H is in a wider cell than the rest. Each energy is taken against its own cell's clean slab."], "doubts": ["Some of these results are doubtful; see the notes after them."], "notes_on_the_results": {"doubts": ["Rh(C2H4)2* has a pose 0.15 eV lower in rev-vdW-DF2 that counts as broken, though its Rh–C distance is only 2.75 Å, so its energy depends on where a bond is taken to end."]}, "run_times": ["a search for a fragment's poses with the learned potential PET-MAD (147 atoms): 2,095 s on 16 vCPUs (AMD EPYC).", "a search for a step's saddles with the learned potential PET-MAD (148 atoms): 6,943 s on 16 vCPUs (Intel Xeon).", "rev-vdW-DF2 search for a saddle and its ends in our DFT code, with the learned potential PET-MAD choosing the steps (148 atoms): 16,028 s on 16 vCPUs (AMD EPYC).", "rev-vdW-DF2 relaxation of a slab in our DFT code (120 atoms): 124 s on 16 vCPUs (AMD EPYC).", "rev-vdW-DF2 single point on a slab in our DFT code, with a search for lower electronic states, 3 runs (120 to 148 atoms): 351 to 1,218 s each on 16 vCPUs (Intel Xeon).", "r²SCAN+rVV10 single point on a slab in our DFT code, with a search for lower electronic states, 2 runs (120 to 148 atoms): 295 to 705 s each on 16 vCPUs (AMD EPYC, Intel Xeon).", "optB88-vdW single point on a slab in our DFT code, with a search for lower electronic states, 2 runs (120 to 148 atoms): 85 to 135 s each on 16 vCPUs (AMD EPYC).", "RPBE single point on a slab in our DFT code, with a search for lower electronic states, 2 runs (120 to 148 atoms): 154 to 174 s each on 16 vCPUs (Intel Xeon).", "searches for saddles and their ends with a learned potential, and not DFT (148 atoms): 42 s on one shared H100.", "rev-vdW-DF2 force constants of an adsorbate by finite differences in our DFT code, 5 runs (148 atoms): 1,581 to 4,623 s each on 16 vCPUs (AMD EPYC, Intel Xeon)."]}